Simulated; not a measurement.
{"formula": "Rb2Na2SiO4", "space_group": "Pbca", "property": "spin–orbit splittings at the band edges", "method": {"name": "r²SCAN with spin–orbit coupling", "program": "dft", "known_error": "In our tests on 11 semiconductors with no atom heavier than tellurium, r²SCAN's split-off energies were typically 5% under the measured ones (in Carrier and Wei, arXiv:cond-mat/0403409), while its gaps are usually too narrow, and its spin splittings have had only one test against measurement (Sakano et al., arXiv:1205.3005)."}, "notes": ["The bands, and so the gap, were made self-consistent with spin–orbit coupling, with no atom moved.", "The crystal has an inversion, which with time reversal keeps every level twofold, so no band's spins are split.", "The remaining notes are on the crystal's structure and ground state.", "The gap in r²SCAN is typically 20 to 30% too narrow, by our tests."], "values": {"r²SCAN_gap_without_the_coupling_eV": 3.8, "r²SCAN_gap_with_the_coupling_eV": 3.8, "valence_top_at": "Γ", "conduction_bottom_at": "Γ", "valence_spin_splitting_meV": 0, "valence_spin_splitting_coefficient_α_eV_Å": 0, "conduction_spin_splitting_meV": 0, "conduction_spin_splitting_coefficient_α_eV_Å": 0}, "structure": {"cell": {"a": 9.782, "b": 10.899, "c": 11.12}, "sites": [["Rb", "8c", 0.1408, 0.1501, 0.1348], ["Rb", "8c", 0.2022, 0.0626, 0.4639], ["Na", "8c", 0.033, 0.7484, 0.0937], ["Na", "8c", 0.0915, 0.0493, 0.7456], ["Si", "8c", 0.1578, 0.6961, 0.8172], ["O", "8c", 0.0394, 0.6483, 0.9117], ["O", "8c", 0.1212, 0.6624, 0.2733], ["O", "8c", 0.1581, 0.6061, 0.6971], ["O", "8c", 0.1895, 0.1905, 0.8793]], "relaxed_in": "r²SCAN", "starting_structure": "a calculated one from the Materials Project"}, "ground_state": {"method": "r²SCAN", "program": "dft", "energy_above_hull_meV_per_atom": 0, "magnetic_order": "none"}, "notes_on_the_results": {"notes": ["Without the coupling, neither edge is a threefold level that lies clear of the other bands, so no split-off energy is given."]}, "run_times": {"this_property": ["r²SCAN+SOC single point with band energies (72 atoms, 8 k-points, with a search for the band edges over many further k-points): 57 s on 16 vCPUs (AMD EPYC)."]}}